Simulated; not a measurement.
{"formula": "RhF3", "space_group": "R-3c", "property": "point defect", "of": {"defect": "S on F's site"}, "method": {"name": "HSE06 supercell at one k-point, with the atoms held where r²SCAN left them after a search in PBEsol, and corrected for its size", "program": "VASP 6.6.1, with our DFT code for the band gap and the permittivities, and pydefect 0.10.1 for the correction", "known_error": "Only two deep acceptors' levels were checked, which were 0.06 and 0.13 eV deeper than measured."}, "notes": ["Charges from +1 to −1 were calculated, in a supercell of 64 atoms whose images lie 9.8 Å apart. There, at one mean-value k-point, away from Γ, VASP relaxed nine defect structures with PBEsol, and then, with r²SCAN, the best at each charge that the defect held. A relaxation stops, often at its first step in the second functional, once it is predicted to gain under 4 meV more in the first or 8 meV in the second, and that gain is counted. One that runs out of steps may have up to 50 meV left. The size correction (after Kumagai and Oba) uses a static permittivity of 6.4 to 7.3 by axis.", "Only the nearest neighbours are listed, so longer bonds may be left out.", "In such a compound of Rh, HSE06's gap may be too wide as well as too narrow, and the levels' depths err with it.", "The remaining notes are on the crystal's structure and ground state.", "In our tests on compounds of Rh, Ir, Pd, Pt or Au with oxygen or a halogen, the gap in r²SCAN was typically 30 to 50% narrower than HSE06's, which may itself be too wide."], "caution": "Some of these results are doubtful; see the notes after them.", "structure": {"cell": {"a": 4.884, "c": 13.603}, "sites": [["Rh", "6b", 0, 0, 0], ["F", "18e", 0.3344, 0, 0.25]], "relaxed_in": "r²SCAN", "starting_structure": "a measured one from the Crystallography Open Database"}, "values": {"host_band_gap_eV": 3.15, "stable_charges": [1, 0, -1], "transition_levels": [{"charges": "+1/0", "above_valence_band_eV": 0.57, "below_conduction_band_eV": 2.57}, {"charges": "0/-1", "above_valence_band_eV": 3.03, "below_conduction_band_eV": 0.12}]}, "ground_state": {"method": "r²SCAN", "program": "our DFT code", "energy_above_hull_meV_per_atom": 0, "magnetic_order": "none"}, "notes_on_the_results": {"notes": ["VASP then ran HSE06 on three of the defect's structures and on the perfect cell, with the atoms held. Those are the states that were stable in r²SCAN or might become so, and the hybrid hasn't tested any other charge. The valence-band top is the perfect cell's highest level, moved by r²SCAN's step from its k-point to the true top, and the gap of 3.1 eV is HSE06's by our DFT code.", "As the Fermi level rises through the gap, the defect's charge goes from +1 to 0, then −1. (+1/0) lies 0.57 eV above the valence-band top and 2.57 eV below the conduction-band bottom. (0/−1) lies 3.03 eV above the valence-band top and 0.12 eV below the conduction-band bottom.", "Counting from the valence-band top, the study from r²SCAN's energies, in the same gap, has (+1/0) at 1.14 eV; (0/−1) at 2.85 eV.", "At a charge of −1, it has 2 Rh at 2.16 Å and 2 F at 2.63 Å, where F had 2 Rh at 1.98 Å and 1 F at 2.83 Å, and lies 0.3 Å off the site. At a charge of 0, with one unpaired electron and 63% of the atoms' spin on one S, it has 2 Rh at 2.13 Å, where F had 2 Rh at 1.98 Å, and lies 0.3 Å off the site. At a charge of +1, it has 2 Rh at 2.09 Å, where F had 2 Rh at 1.98 Å.", "Not every starting structure settled in the search for a distortion that traps a hole at a charge of −1, so a lower state at a charge of 0 may have been missed."]}, "run_times": {"this_property": ["Our DFT code, r²SCAN single point (8 atoms, 100 k-points): 7 s on 4 vCPUs (AMD EPYC).", "Our DFT code, HSE06 single point with band energies (8 atoms, 196 k-points, bands at 3 k-points): 42 s on 16 vCPUs (AMD EPYC).", "Our DFT code, r²SCAN single point with band energies (8 atoms, 6×6×6 k-mesh, bands at 4 k-points): 7 s on 4 vCPUs (AMD EPYC).", "Our DFT code, r²SCAN DFPT Γ-point phonons, permittivity and Born charges with their ground state (8 atoms, 196 k-points, further k-points of its own for the field's response): 19 s on 16 vCPUs (AMD EPYC).", "pydefect, finite-size charge corrections, 10 runs: 2 s each on 4 vCPUs, summing to 20 s.", "Its runs, timed or not, include those on the perfect crystal, and the semilocal search for the defect's structures."]}}